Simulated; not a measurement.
{"formula": "Ag8GeS6", "space_group": "Pna2_1", "property": "doping limits", "method": {"name": "r²SCAN supercells of the charged native defects, at one k-point, corrected for their size, and set against HSE06's band edges", "program": "VASP 6.6.1, with our DFT code for the band edges and the permittivity, and pydefect 0.10.1 for the correction", "known_error": "Where two crystals' limits differed by 0.75 eV or more, the one with the lower value had reached the higher measured carrier density in 26 of 26 p-type pairs, mostly against three oxides, and 36 of 47 n-type ones, and in wide gaps the limits can be too hopeful by 0.7 eV or more."}, "notes": ["A limit is the Fermi level at which the first of these native defects costs nothing, and says nothing of whether a dopant dissolves or is shallow.", "The remaining notes are on the crystal's structure and ground state.", "r²SCAN puts Cu's and Ag's filled d levels too high, so such a compound's gap is typically 0.6 to 1.1 eV too narrow, and can close."], "structure": {"cell": {"a": 15.187, "b": 7.489, "c": 10.618}, "sites": [["Ag", "4a", 0.0137, 0.0175, 0], ["Ag", "4a", 0.059, 0.2337, 0.2236], ["Ag", "4a", 0.0683, 0.5725, 0.9048], ["Ag", "4a", 0.0911, 0.6064, 0.5825], ["Ag", "4a", 0.1324, 0.2698, 0.7582], ["Ag", "4a", 0.2234, 0.0057, 0.9714], ["Ag", "4a", 0.2305, 0.8765, 0.5755], ["Ag", "4a", 0.2407, 0.6353, 0.7945], ["Ge", "4a", 0.1234, 0.7317, 0.2372], ["S", "4a", 0.004, 0.7274, 0.1164], ["S", "4a", 0.1139, 0.8259, 0.7549], ["S", "4a", 0.1204, 0.2709, -0.0056], ["S", "4a", 0.1217, 0.4942, 0.3631], ["S", "4a", 0.1276, 0.9727, 0.3612], ["S", "4a", 0.2402, 0.7286, 0.1125]], "relaxed_in": "r²SCAN", "starting_structure": "a measured one from the Crystallography Open Database"}, "values": {"host_band_gap_eV": 1.53, "p_type_limit_above_valence_band_eV": null, "n_type_limit_below_conduction_band_eV": 0.25, "growth_for_these_limits": "the best for each doping"}, "ground_state": {"method": "r²SCAN", "program": "our DFT code", "energy_above_hull_meV_per_atom": 0, "magnetic_order": "none"}, "notes_on_the_results": {"notes": ["The limits are from vacancies of Ag, Ge and S; interstitial Ag, Ge and S; the antisites S on Ag, S on Ge, Ag on S, Ge on Ag and Ge on S. Of the sites of Ag and S, only three each were calculated. Net charges are in brackets, with any spin. With its electrons paired, each is taken at its usual charges, or, if it has none, at growing charges of both signs, up to one that is too great for it, and beyond 4 only as far as its ions' full charges lead. Unpaired electrons are tried where one of those states has a level for them. A listed state needn't be the defect's stable one anywhere in the gap, and at a high charge may include carriers that the host traps beside it. The supercell has 120 atoms, and its images lie 13.0 Å apart. There, at one mean-value k-point, away from Γ, VASP relaxed 79 defect structures with PBEsol, and then, with r²SCAN, each defect's best at each charge that it held. A relaxation stops, often at its first step in the second functional, once it is predicted to gain under 4 meV more in the first or 8 meV in the second, and that gain is counted. One that runs out of steps may have up to 50 meV left. The size correction (after Kumagai and Oba) uses a static permittivity taken as 13.6 to 17.6 by axis. In our DFT code's perturbation theory with r²SCAN a polar vibration is too near zero in frequency to fix the permittivity, and that vibration is taken as real and very soft.", "Aligned by the mean electrostatic potential, HSE06's valence-band top lies 0.49 eV below r²SCAN's, and its conduction-band bottom 0.10 eV above r²SCAN's, whose gap is 0.94 eV with the supercell's settings. The chemical potentials are bounded by the crystal's competing phases, calculated in our DFT code with r²SCAN at 0 K. Any lower form of its own formula is ignored.", "p-type limit: not settled, since the whole cell rearranged around one form of S on Ag (+, spin 1) and Ge on Ag (3+), which might pin first. The structures that did settle put it at 0.25 eV or more, counted from the valence-band top into the gap. With the Fermi level at that value, interstitial Ag (+) costs nothing. This is with chemical potentials, counted from the elements at 0 K, of −0.26 eV for Ag, −1.27 eV for Ge and 0.00 eV for S, in equilibrium with elemental S and solid Ag₁₀Ge₃S₁₁ (structure by analogy). The limit depends on how stable solid Ag₁₀Ge₃S₁₁ really is, for which only a predicted structure was used.", "In that growth, with the Fermi level at the valence-band top, the formation energies, in the order in which the donors would pin it, are −0.25 eV for interstitial Ag (+), 0.47 eV for the S vacancy (2+), 0.28 eV for S on Ag (+, spin 1), 0.93 eV for S on Ag (2+, spin 1/2), 1.01 eV for interstitial Ge (2+), 1.10 eV for S on Ge (2+), 1.80 eV for S on Ag (3+), 0.71 eV for Ag on S (+), 0.90 eV for Ge on Ag (+) and 1.47 eV for S on Ge (+, spin 1/2). Where a defect costs more at a greater charge, by these energies it never takes that charge with the Fermi level in the gap. For interstitial Ge (4+) there is only a rough estimate from PBEsol, by which it would pin the Fermi level later. Interstitial Ag (+) has 4 S at 2.50 to 2.93 Å and 4 Ag at 2.81 to 3.02 Å, and 2 Ag atoms have moved 1.0 to 1.2 Å away from it.", "n-type limit: 0.25 eV, counted from the conduction-band bottom into the gap. With the Fermi level there, the Ag vacancy (−) costs nothing. By HSE06's edges that is too near the edge to tell whether n-type doping is hindered. This is in the growth that favours n-type doping most, with chemical potentials, counted from the elements at 0 K, of 0.00 eV for Ag, −1.12 eV for Ge and −0.37 eV for S, in equilibrium with elemental Ag and solid Ag₂S from the Materials Project.", "In that growth, with the Fermi level at the conduction-band bottom, the formation energies, in the order in which the acceptors would pin it, are −0.25 eV for the Ag vacancy (−), 1.85 eV for the S vacancy (2−), 3.25 eV for Ag on S (3−), 2.48 eV for Ag on S (2−, spin 1/2), 2.68 eV for Ge on S (2−), 2.13 eV for Ag on S (−) and 2.80 eV for Ge on S (−, spin 1/2). Where a defect costs more at a greater charge, by these energies it never takes that charge with the Fermi level in the gap. For the Ge vacancy (4−) and interstitial S (2−) there is only a rough estimate from PBEsol, by which each would pin the Fermi level later. Around the Ag vacancy (−), one Ag atom nearby moves 2.2 Å, to lie between two empty sites, and then has 4 S at 2.49 to 2.95 Å and 1 Ag at 2.88 Å.", "Ag on S (3+) and Ag on S (2+) are left out, since each doesn't hold that charge here, and takes electrons from the valence band or from distant atoms. The S vacancy (−) is left out, since it doesn't hold that charge here, and gives electrons to the conduction band or to distant atoms. Whether a defect holds a charge was tested only in PBEsol or r²SCAN, so a state that is left out might be held with the Fermi level between r²SCAN's band edge and HSE06's. A hole or an electron in a wide orbital that is made of a band's own states is taken to move with that band's edge from r²SCAN to HSE06. The formation energies above include that change, which is 1.97 eV for S on Ag (3+), 0.99 eV for S on Ag (2+, spin 1/2), 0.20 eV for the S vacancy (2−), 0.20 eV for Ag on S (−), 0.20 eV for Ag on S (3−) and 0.10 eV for Ag on S (2−, spin 1/2)."]}, "run_times": {"this_property": ["Our DFT code, r²SCAN single point (60 atoms, 12 k-points): 22 s on 16 vCPUs (AMD EPYC).", "Our DFT code, HSE06 single point (60 atoms, 4 k-points): 5.1 min on 32 vCPUs (AMD EPYC).", "Our DFT code, r²SCAN single point with band energies (60 atoms, 16 k-points, bands at 4 k-points): 32 s on 16 vCPUs (AMD EPYC).", "Our DFT code, r²SCAN DFPT Γ-point phonons, permittivity and Born charges with their ground state (60 atoms, 24 k-points, 90-point k-mesh for the density and further k-points of its own for the field's response): 20 min on 32 vCPUs (AMD EPYC).", "pydefect, finite-size charge corrections, 97 runs: 2 to 5 s each on 4 vCPUs (AMD EPYC), summing to 4.2 min.", "Its runs, timed or not, include those on the perfect crystal, and any on an element, but not those behind its hull of competing phases."]}}